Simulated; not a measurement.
{"formula": "CaWO4", "space_group": "I4_1/a", "property": "effective masses", "method": {"name": "r²SCAN without spin–orbit coupling or phonons, as the bare bands' conductivity masses, averaged over each edge's carriers at 300 K", "program": "The DFT code and BoltzTraP2 26.3.1"}, "notes": ["A carrier's mass is the harmonic mean over directions.", "The distance to the next band is the least at one k-point, among the states within 0.1 eV of the edge.", "Spin–orbit coupling on its heavy atoms can change the masses markedly.", "The remaining notes are on the crystal's structure and ground state.", "In a wide-gap oxide of Ti, V, Nb, Ta, Mo or W, the gap in r²SCAN is typically 0 to 15% below the measured edge of absorption, by our tests."], "caution": "Some of these results are doubtful; see the notes after them.", "values": {"electron_mass_mₑ": 3.7, "electron_masses_by_direction_mₑ": {"in the ab plane": 3.1, "along c": 6.3}, "electron_density_of_states_mass_mₑ": 3.8, "effective_density_of_conduction_states_at_300_K_per_cm3": 1.8e+20, "conduction_bottom_at": "Γ", "distance_to_the_next_conduction_band_eV": 0.16, "hole_mass_mₑ": 3.2, "hole_masses_by_direction_mₑ": {"in the ab plane": 2.3, "along c": 19}, "hole_density_of_states_mass_mₑ": 6.4, "effective_density_of_valence_states_at_300_K_per_cm3": 4.1e+20, "valence_top_at": "Γ", "distance_to_the_next_valence_band_eV": 0.0}, "structure": {"origin_choice": 2, "cell": {"a": 5.243, "c": 11.341}, "sites": [["Ca", "4a", 0, 0.25, 0.125], ["W", "4b", 0, 0.25, 0.625], ["O", "16f", 0.1535, 0.0087, 0.711]], "relaxed_in": "r²SCAN", "starting_structure": "a calculated one from the Materials Project"}, "ground_state": {"method": "r²SCAN", "program": "dft", "energy_above_hull_meV_per_atom": 0, "magnetic_order": "none"}, "notes_on_the_results": {"notes": ["Two bands meet at the valence top.", "The remaining notes are on the crystal's structure and ground state.", "The crystal's relaxation began in space group C2/c with 12 atoms in the primitive cell, and ended within 0.03 Å of the higher symmetry of space group I4_1/a.", "An estimate puts this formula's other structure higher. It rests on a stored DFT result in the DFT code's r²SCAN+rVV10, shifted by a fit to the scale of the DFT code's r²SCAN. Only the shift depends on a structure that a learned potential relaxed."], "on_the_method": {"known_error": "We have no test on bands as narrow as its electrons' and holes', whose masses depend strongly on the functional, and whose real carriers often hop as small polarons."}}, "run_times": {"this_property": ["r²SCAN single point with band energies (12 atoms, 75 k-points, bands at 67 k-points): 9 s on 4 vCPUs (AMD EPYC).", "r²SCAN single point with band energies, 4 runs (12 atoms, 75 k-points): from 8 s to 12 s (both of those: bands at 320 k-points) on 16 vCPUs, summing to 43 s.", "BoltzTraP2, band interpolation and Boltzmann transport (12 atoms, 10 bands, 581 irreducible k-points): 10 s on 4 vCPUs (AMD EPYC).", "Together these used 13 vCPU-minutes."]}}